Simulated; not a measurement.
{"series": "Core levels after adsorption of NEt3 on Ru(0001)", "what_changes": "how the surface is ended", "about": "These values are gathered from the members' own records, and the series may have further members that aren't given here. A pair of members is compared in the methods that have both. The methods disagree on it if two put it in opposite orders, each by more than any stated margin, and it's otherwise too close to tell if one is within that margin. Signs are counted likewise. A percentage is null where the mean size is within the margin. Agreement between methods doesn't show that they're right.", "quantities": [{"quantity": "N 1s binding energy from the Fermi level, in eV", "methods_and_checks": ["Plane-wave PAW DFT in VASP 6.6.1, as the difference of total energies with and without a core hole, corrected on a surface for the hole's periodic images. Each functional takes the same structure, which r²SCAN+rVV10 in our DFT code relaxed, mostly from a learned potential's proposal. Each element's binding energies are tied to one measured line, so the functionals' agreement on their size shows little, and it's their changes between members that test them. The runs have a frozen core, and on our test molecules r²SCAN's 2p shifts of Al, Si, P and S were on average 6 to 7% larger than all-electron PySCF's, by up to 0.6 eV, and some metals' were off by as large a share or more. A small shift whose initial- and final-state parts nearly cancel can be off by a larger one. A member with unlike atoms of an element gives the sort that its note names. Unless the quantity names an element, that atom can be of another element from one member to the next, as the one that binds comes first. Outside metals each face has its own zero, its vacuum level, so a change of binding energy between faces includes that of their potentials, and spectra wouldn't show it as it stands. Members can differ in their site and coverage, and their own records have the known errors."], "members": [{"member": "bare Ru(0001)", "note": "1s of N in NEt3, bonded to 3 C, and to Ru of the surface; its sort is unchecked against measurements", "r²SCAN": 399.89, "RPBE": 399.89, "PBEsol": 399.96}, {"member": "Ru(0001), with a quarter layer of O in hcp hollows (2×2)", "note": "1s of N in NEt3, bonded to 3 C; its sort is unchecked against measurements", "r²SCAN": 398.67, "RPBE": 398.73, "PBEsol": 398.79}], "agreement": {"margin": 0.1, "all methods": {"on_each_member's_sign": {"agree": 2, "disagree": 0}, "on_each_pair's_order": {"agree": 1, "disagree": 0}}, "RPBE against r²SCAN": {"on_each_member's_sign": {"agree": 2, "disagree": 0}, "on_each_pair's_order": {"agree": 1, "disagree": 0}, "mean_difference": 0.03, "mean_absolute_difference_as_percent_of_the_mean_size": 0.0, "mean_absolute_difference_in_changes_between_members_as_percent_of_their_mean_size": 4.9}, "PBEsol against r²SCAN": {"on_each_member's_sign": {"agree": 2, "disagree": 0}, "on_each_pair's_order": {"agree": 1, "disagree": 0}, "mean_difference": 0.095, "mean_absolute_difference_as_percent_of_the_mean_size": 0.0, "mean_absolute_difference_in_changes_between_members_as_percent_of_their_mean_size": 4.1}}}, {"quantity": "shift from free NEt3's N bonded to 3 C, in eV", "methods_and_checks": ["Plane-wave PAW DFT in VASP 6.6.1, as the difference of total energies with and without a core hole, corrected on a surface for the hole's periodic images. Each functional takes the same structure, which r²SCAN+rVV10 in our DFT code relaxed, mostly from a learned potential's proposal. Each element's binding energies are tied to one measured line, so the functionals' agreement on their size shows little, and it's their changes between members that test them. The runs have a frozen core, and on our test molecules r²SCAN's 2p shifts of Al, Si, P and S were on average 6 to 7% larger than all-electron PySCF's, by up to 0.6 eV, and some metals' were off by as large a share or more. A small shift whose initial- and final-state parts nearly cancel can be off by a larger one. A member with unlike atoms of an element gives the sort that its note names. Unless the quantity names an element, that atom can be of another element from one member to the next, as the one that binds comes first. Outside metals each face has its own zero, its vacuum level, so a change of binding energy between faces includes that of their potentials, and spectra wouldn't show it as it stands. Members can differ in their site and coverage, and their own records have the known errors."], "members": [{"member": "bare Ru(0001)", "note": "1s of N in NEt3, bonded to 3 C, and to Ru of the surface; counted from free NEt3's N bonded to 3 C; its sort is unchecked against measurements", "r²SCAN": 0.77, "RPBE": 0.61, "PBEsol": 0.8}, {"member": "Ru(0001), with a quarter layer of O in hcp hollows (2×2)", "note": "1s of N in NEt3, bonded to 3 C; counted from free NEt3's N bonded to 3 C; its sort is unchecked against measurements", "r²SCAN": -0.29, "RPBE": -0.4, "PBEsol": -0.25}], "agreement": {"margin": 0.1, "all methods": {"on_each_member's_sign": {"agree": 2, "disagree": 0}, "on_each_pair's_order": {"agree": 1, "disagree": 0}}, "RPBE against r²SCAN": {"on_each_member's_sign": {"agree": 2, "disagree": 0}, "on_each_pair's_order": {"agree": 1, "disagree": 0}, "mean_difference": -0.135, "mean_absolute_difference_as_percent_of_the_mean_size": 25.5, "mean_absolute_difference_in_changes_between_members_as_percent_of_their_mean_size": 4.7}, "PBEsol against r²SCAN": {"on_each_member's_sign": {"agree": 2, "disagree": 0}, "on_each_pair's_order": {"agree": 1, "disagree": 0}, "mean_difference": 0.035, "mean_absolute_difference_as_percent_of_the_mean_size": 6.6, "mean_absolute_difference_in_changes_between_members_as_percent_of_their_mean_size": 0.9}}}, {"quantity": "C 1s binding energy from the Fermi level, in eV", "methods_and_checks": ["Plane-wave PAW DFT in VASP 6.6.1, as the difference of total energies with and without a core hole, corrected on a surface for the hole's periodic images. Each functional takes the same structure, which r²SCAN+rVV10 in our DFT code relaxed, mostly from a learned potential's proposal. Each element's binding energies are tied to one measured line, so the functionals' agreement on their size shows little, and it's their changes between members that test them. The runs have a frozen core, and on our test molecules r²SCAN's 2p shifts of Al, Si, P and S were on average 6 to 7% larger than all-electron PySCF's, by up to 0.6 eV, and some metals' were off by as large a share or more. A small shift whose initial- and final-state parts nearly cancel can be off by a larger one. A member with unlike atoms of an element gives the sort that its note names. Unless the quantity names an element, that atom can be of another element from one member to the next, as the one that binds comes first. Outside metals each face has its own zero, its vacuum level, so a change of binding energy between faces includes that of their potentials, and spectra wouldn't show it as it stands. Members can differ in their site and coverage, and their own records have the known errors."], "members": [{"member": "bare Ru(0001)", "note": "1s of C in NEt3, bonded to 2 H, N and C; its sort is unchecked against measurements", "r²SCAN": 285.76, "RPBE": 285.71, "PBEsol": 285.66}, {"member": "Ru(0001), with a quarter layer of O in hcp hollows (2×2)", "note": "1s of C in NEt3, bonded to 2 H, N and C; the mean of 2 at 285.36 and 1 at 285.17 in r²SCAN; its sort is unchecked against measurements", "r²SCAN": 285.29, "RPBE": 285.32, "PBEsol": 285.29}], "agreement": {"margin": 0.1, "all methods": {"on_each_member's_sign": {"agree": 2, "disagree": 0}, "on_each_pair's_order": {"agree": 1, "disagree": 0}}, "RPBE against r²SCAN": {"on_each_member's_sign": {"agree": 2, "disagree": 0}, "on_each_pair's_order": {"agree": 1, "disagree": 0}, "mean_difference": -0.01, "mean_absolute_difference_as_percent_of_the_mean_size": 0.0, "mean_absolute_difference_in_changes_between_members_as_percent_of_their_mean_size": 17.0}, "PBEsol against r²SCAN": {"on_each_member's_sign": {"agree": 2, "disagree": 0}, "on_each_pair's_order": {"agree": 1, "disagree": 0}, "mean_difference": -0.05, "mean_absolute_difference_as_percent_of_the_mean_size": 0.0, "mean_absolute_difference_in_changes_between_members_as_percent_of_their_mean_size": 21.3}}}, {"quantity": "shift from free NEt3's C bonded to 2 H, N and C, in eV", "methods_and_checks": ["Plane-wave PAW DFT in VASP 6.6.1, as the difference of total energies with and without a core hole, corrected on a surface for the hole's periodic images. Each functional takes the same structure, which r²SCAN+rVV10 in our DFT code relaxed, mostly from a learned potential's proposal. Each element's binding energies are tied to one measured line, so the functionals' agreement on their size shows little, and it's their changes between members that test them. The runs have a frozen core, and on our test molecules r²SCAN's 2p shifts of Al, Si, P and S were on average 6 to 7% larger than all-electron PySCF's, by up to 0.6 eV, and some metals' were off by as large a share or more. A small shift whose initial- and final-state parts nearly cancel can be off by a larger one. A member with unlike atoms of an element gives the sort that its note names. Unless the quantity names an element, that atom can be of another element from one member to the next, as the one that binds comes first. Outside metals each face has its own zero, its vacuum level, so a change of binding energy between faces includes that of their potentials, and spectra wouldn't show it as it stands. Members can differ in their site and coverage, and their own records have the known errors."], "members": [{"member": "bare Ru(0001)", "note": "1s of C in NEt3, bonded to 2 H, N and C; counted from free NEt3's C bonded to 2 H, N and C; its sort is unchecked against measurements", "r²SCAN": -0.24, "RPBE": -0.41, "PBEsol": -0.26}, {"member": "Ru(0001), with a quarter layer of O in hcp hollows (2×2)", "note": "1s of C in NEt3, bonded to 2 H, N and C; the mean of 2 at -0.48 and 1 at -0.67 in r²SCAN; counted from free NEt3's C bonded to 2 H, N and C; its sort is unchecked against measurements", "r²SCAN": -0.54, "RPBE": -0.64, "PBEsol": -0.51}], "agreement": {"margin": 0.1, "all methods": {"on_each_member's_sign": {"agree": 2, "disagree": 0}, "on_each_pair's_order": {"agree": 1, "disagree": 0}}, "RPBE against r²SCAN": {"on_each_member's_sign": {"agree": 2, "disagree": 0}, "on_each_pair's_order": {"agree": 1, "disagree": 0}, "mean_difference": -0.135, "mean_absolute_difference_as_percent_of_the_mean_size": 34.6, "mean_absolute_difference_in_changes_between_members_as_percent_of_their_mean_size": 23.3}, "PBEsol against r²SCAN": {"on_each_member's_sign": {"agree": 2, "disagree": 0}, "on_each_pair's_order": {"agree": 1, "disagree": 0}, "mean_difference": 0.005, "mean_absolute_difference_as_percent_of_the_mean_size": 6.4, "mean_absolute_difference_in_changes_between_members_as_percent_of_their_mean_size": 16.7}}}, {"quantity": "shift from free NEt3's C bonded to 3 H and C, in eV", "methods_and_checks": ["Plane-wave PAW DFT in VASP 6.6.1, as the difference of total energies with and without a core hole, corrected on a surface for the hole's periodic images. Each functional takes the same structure, which r²SCAN+rVV10 in our DFT code relaxed, mostly from a learned potential's proposal. Each element's binding energies are tied to one measured line, so the functionals' agreement on their size shows little, and it's their changes between members that test them. The runs have a frozen core, and on our test molecules r²SCAN's 2p shifts of Al, Si, P and S were on average 6 to 7% larger than all-electron PySCF's, by up to 0.6 eV, and some metals' were off by as large a share or more. A small shift whose initial- and final-state parts nearly cancel can be off by a larger one. A member with unlike atoms of an element gives the sort that its note names. Unless the quantity names an element, that atom can be of another element from one member to the next, as the one that binds comes first. Outside metals each face has its own zero, its vacuum level, so a change of binding energy between faces includes that of their potentials, and spectra wouldn't show it as it stands. Members can differ in their site and coverage, and their own records have the known errors."], "members": [{"member": "bare Ru(0001)", "note": "1s of C in NEt3, bonded to 3 H and C; counted from free NEt3's C bonded to 3 H and C; its own record has a doubt; its sort is unchecked against measurements. With a hole in every cell the work function is under 2 eV, so the species probably draws too many electrons.", "r²SCAN": 0.27, "RPBE": 0.12, "PBEsol": 0.25}, {"member": "Ru(0001), with a quarter layer of O in hcp hollows (2×2)", "note": "1s of C in NEt3, bonded to 3 H and C; counted from free NEt3's C bonded to 3 H and C; its own record has a doubt; its sort is unchecked against measurements. With a hole in every cell the work function is under 2 eV, so the species probably draws too many electrons.", "r²SCAN": -0.19, "RPBE": -0.2, "PBEsol": -0.13}], "agreement": {"margin": 0.1, "all methods": {"on_each_member's_sign": {"agree": 2, "disagree": 0}, "on_each_pair's_order": {"agree": 1, "disagree": 0}}, "RPBE against r²SCAN": {"on_each_member's_sign": {"agree": 2, "disagree": 0}, "on_each_pair's_order": {"agree": 1, "disagree": 0}, "mean_difference": -0.08, "mean_absolute_difference_as_percent_of_the_mean_size": 34.8, "mean_absolute_difference_in_changes_between_members_as_percent_of_their_mean_size": 30.4}, "PBEsol against r²SCAN": {"on_each_member's_sign": {"agree": 2, "disagree": 0}, "on_each_pair's_order": {"agree": 1, "disagree": 0}, "mean_difference": 0.02, "mean_absolute_difference_as_percent_of_the_mean_size": 17.4, "mean_absolute_difference_in_changes_between_members_as_percent_of_their_mean_size": 17.4}}}, {"quantity": "shift from the substrate's own line, of a surface atom that the species has changed, in eV", "methods_and_checks": ["Plane-wave PAW DFT in VASP 6.6.1, as the difference of total energies with and without a core hole, corrected on a surface for the hole's periodic images. Each functional takes the same structure, which r²SCAN+rVV10 in our DFT code relaxed, mostly from a learned potential's proposal. Each element's binding energies are tied to one measured line, so the functionals' agreement on their size shows little, and it's their changes between members that test them. The runs have a frozen core, and on our test molecules r²SCAN's 2p shifts of Al, Si, P and S were on average 6 to 7% larger than all-electron PySCF's, by up to 0.6 eV, and some metals' were off by as large a share or more. A small shift whose initial- and final-state parts nearly cancel can be off by a larger one. A member with unlike atoms of an element gives the sort that its note names. Unless the quantity names an element, that atom can be of another element from one member to the next, as the one that binds comes first. Outside metals each face has its own zero, its vacuum level, so a change of binding energy between faces includes that of their potentials, and spectra wouldn't show it as it stands. Members can differ in their site and coverage, and their own records have the known errors."], "members": [{"member": "bare Ru(0001)", "note": "3d5/2 of surface Ru bonded to 9 Ru, and to N of the species; its sort is unchecked against measurements", "r²SCAN": -0.24, "RPBE": -0.24, "PBEsol": -0.2}, {"member": "Ru(0001), with a quarter layer of O in hcp hollows (2×2)", "note": "3d5/2 of surface Ru bonded to H and 9 Ru; its sort is unchecked against measurements", "r²SCAN": -0.45, "RPBE": -0.43, "PBEsol": -0.4}], "agreement": {"margin": 0.1, "all methods": {"on_each_member's_sign": {"agree": 2, "disagree": 0}, "on_each_pair's_order": {"agree": 1, "disagree": 0}}, "RPBE against r²SCAN": {"on_each_member's_sign": {"agree": 2, "disagree": 0}, "on_each_pair's_order": {"agree": 1, "disagree": 0}, "mean_difference": 0.01, "mean_absolute_difference_as_percent_of_the_mean_size": 2.9, "mean_absolute_difference_in_changes_between_members_as_percent_of_their_mean_size": 9.5}, "PBEsol against r²SCAN": {"on_each_member's_sign": {"agree": 2, "disagree": 0}, "on_each_pair's_order": {"agree": 1, "disagree": 0}, "mean_difference": 0.045, "mean_absolute_difference_as_percent_of_the_mean_size": 13.0, "mean_absolute_difference_in_changes_between_members_as_percent_of_their_mean_size": 4.8}}}]}